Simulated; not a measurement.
{"formula": "C4H6N2O6", "space_group": "P-1", "property": "band gap", "method": {"name": "HSE06, without phonons or spin–orbit coupling, but for the values that name the coupling", "program": "dft", "known_error": "In our tests on crystals of molecules or rare-gas atoms, HSE06's gap was 2 to 4.6 eV narrower than our G₀W₀'s and 3.8 narrower than one measured band gap, though 0.3 above one edge of absorption."}, "notes": ["HSE06's band edges were sought on its k-mesh, at points where the ground state's bands lie at or near their edges, and where its own levels pointed to a narrower gap. So a place that symmetry doesn't fix is usually taken from those bands, and is only rough.", "Coordinates of k are in the reciprocal axes of the conventional cell."], "values": {"band_gap_eV": 4.74, "gap_type": "indirect", "valence_top_at": "Γ", "conduction_bottom_at": "zone-boundary point k = (0.5, 0, −0.5)", "least_direct_gap_eV": 4.81, "least_direct_gap_at": "near k = (−0.02, 0.21, 0.19)", "band_gap_with_spin_orbit_eV": 4.74}, "structure": {"cell": {"a": 6.569, "b": 7.504, "c": 7.444, "alpha": 105.96, "beta": 93.54, "gamma": 115.82}, "sites": [["C", "2i", 0.1081, 0.3138, 0.0749], ["C", "2i", 0.1057, 0.7054, 0.6716], ["C", "2i", 0.1555, 0.1423, 0.3173], ["C", "2i", 0.2587, 0.2411, 0.1688], ["H", "2i", 0.0825, 0.8814, 0.5124], ["H", "2i", 0.1097, 0.5574, 0.8661], ["H", "2i", 0.392, 0.1583, 0.95], ["H", "2i", 0.3855, 0.8914, 0.2602], ["H", "2i", 0.4298, 0.6003, 0.6727], ["H", "2i", 0.4624, 0.7278, 0.2871], ["O", "2i", 0.1324, 0.3406, 0.9226], ["O", "2i", 0.2285, 0.0403, 0.3778], ["O", "2i", 0.2498, 0.6738, 0.5906], ["O", "2i", 0.2985, 0.0971, 0.0393], ["O", "2i", 0.4574, 0.433, 0.269], ["O", "2i", 0.4359, 0.7905, 0.1969], ["N", "2i", 0.009, 0.8145, 0.6115], ["N", "2i", 0.0363, 0.6378, 0.8204]], "relaxed_in": "r²SCAN+rVV10", "starting_structure": "a measured one from the Crystallography Open Database"}, "ground_state": {"method": "r²SCAN+rVV10", "program": "dft", "energy_above_hull_meV_per_atom": 121, "band_gap_eV": 3.46, "magnetic_order": "none"}, "notes_on_the_results": {"notes": ["Spin–orbit coupling doesn't change the gap in r²SCAN on this structure, and so is taken not to change HSE06's.", "The remaining notes are on the crystal's structure and ground state.", "Its volume ends 6% smaller than in the measured structure from which it began. The calculation leaves out thermal and zero-point expansion."]}, "run_times": {"this_property": ["HSE06 single point with band energies (36 atoms, 18 k-points, bands at 7 k-points): 16 s on 16 vCPUs (AMD EPYC).", "r²SCAN single point, 2 runs (36 atoms): 5 s (36 k-points) and 10 s (150 k-points) on 16 vCPUs (AMD EPYC).", "r²SCAN single point with band energies, 3 runs (36 atoms, 36 k-points): from 5 s (bands at 15 k-points) to 9 s (bands at 155 k-points) on 16 vCPUs (AMD EPYC), summing to 22 s.", "r²SCAN+SOC single point with band energies (36 atoms, 36 k-points, with a search for the band edges over many further k-points): 11 s on 16 vCPUs (AMD EPYC).", "Together these used 17 vCPU-minutes.", "Of these, the runs added for a study of the band edges with spin–orbit coupling (methods run: r²SCAN, r²SCAN+SOC) used 13 vCPU-minutes.", "A calculation may also rest on runs that weren't added for it."]}}